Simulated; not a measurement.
{"series": "CoH*, on the clean faces of conductors", "what_changes": "the face", "about": "These values are gathered from the members' own records, and the series may have further members that aren't given here. A pair of members is compared in the methods that have both. The methods disagree on it if two put it in opposite orders, each by more than any stated margin, and it's otherwise too close to tell if one is within that margin. Signs are counted likewise. A percentage is null where the mean size is within the margin. Agreement between methods doesn't show that they're right.", "quantities": [{"quantity": "the energy of Co(solid) + 0.5 H2(g) → CoH*, in eV", "methods_and_checks": ["Plane-wave PAW DFT. rev-vdW-DF2 made the structures and vibrations, from starts that learned potentials proposed, and r²SCAN+rVV10, optB88-vdW and RPBE are single points on those structures. optB88-vdW is close kin to rev-vdW-DF2, so their agreement shows little, and RPBE has no dispersion, so it binds large fragments too weakly. A star marks what is adsorbed. Each fragment is alone in its cell on a clean face, where a film that grows is crowded and rough. Energies are electronic, with no zero-point energy unless they say so. Against 9 binding energies of H, O and small molecules on Ru, Rh and Ir, derived from measurements, the mean absolute error was 0.33 eV (29% of the mean size) in rev-vdW-DF2, 0.49 (43%) in r²SCAN+rVV10, 0.33 (29%) in optB88-vdW and 0.29 (25%) in RPBE. In rev-vdW-DF2, all of them were too strong. RPBE's error is mostly that of NH₃ and two alkanes, which it binds too weakly or not at all. In rev-vdW-DF2, 7 differences between them of over 0.2 eV (0.61 on average) were 25% off, and 100% had the right sign. So rev-vdW-DF2 missed our pass mark (0.2 eV and 25%, with differences under 50% off and 85% right in sign). Trends between faces are barely tested. No measured case had a halogen, a precursor or a large ligand, or was on Mo or a compound. In all 26 whole reactions that were checked against tabulated enthalpies (of metal halides, carbonyls and RuO₄), all four methods put the way from the gaseous precursor to the film too far uphill, by a mean 1.6 to 1.9 eV a molecule (47% to 57% of the mean size). Their spread doesn't show this error, and how it's shared among the steps is unknown."], "members": [{"member": "Co(0001)", "note": "In DFT 1 of its 6 starts didn't stay whole, and the lowest of those became Co* + H*, so this minimum may be a high and short-lived one, whose energy is no guide to how strongly the face binds it.", "rev-vdW-DF2": 0.77, "r²SCAN+rVV10": 0.65, "optB88-vdW": 0.78, "RPBE": 0.85}, {"member": "CoAl(110)", "note": "It has a moment, but r²SCAN+rVV10 would make the whole slab a magnet. So that method ran without spin, and its energy includes rev-vdW-DF2's change with spin, of -0.49 eV. It has a moment in RPBE that differs from rev-vdW-DF2's by over 2 μB, so that energy may include the slab's own magnetism. The solid metal has r²SCAN+rVV10's own change with spin, which is larger than rev-vdW-DF2's. So no energy against it is given in that method where the surface takes rev-vdW-DF2's.", "rev-vdW-DF2": 0.62, "optB88-vdW": 0.61, "RPBE": 0.55}, {"member": "CoSi(100)", "note": "It has a moment, but r²SCAN+rVV10 would make the whole slab a magnet. So that method ran without spin, and its energy includes rev-vdW-DF2's change with spin, of -0.10 eV. The solid metal has r²SCAN+rVV10's own change with spin, which is larger than rev-vdW-DF2's. So no energy against it is given in that method where the surface takes rev-vdW-DF2's.", "rev-vdW-DF2": 0.48, "optB88-vdW": 0.47, "RPBE": 0.42}, {"member": "CoSi₂(110)", "rev-vdW-DF2": -1.31, "r²SCAN+rVV10": -1.3, "optB88-vdW": -1.15, "RPBE": -1.25}, {"member": "CoSi₂(111)", "rev-vdW-DF2": -0.45, "r²SCAN+rVV10": -0.39, "optB88-vdW": -0.34, "RPBE": -0.45}], "agreement": {"margin": 0.05, "all methods but RPBE": {"on_each_member's_sign": {"agree": 5, "disagree": 0}, "on_each_pair's_order": {"agree": 10, "disagree": 0}}, "all methods": {"on_each_member's_sign": {"agree": 5, "disagree": 0}, "on_each_pair's_order": {"agree": 10, "disagree": 0}}, "optB88-vdW against rev-vdW-DF2": {"on_each_member's_sign": {"agree": 5, "disagree": 0}, "on_each_pair's_order": {"agree": 10, "disagree": 0}, "mean_difference": 0.052, "mean_absolute_difference_as_percent_of_the_mean_size": 8.3, "mean_absolute_difference_in_changes_between_members_as_percent_of_their_mean_size": 8.8}, "r²SCAN+rVV10 against rev-vdW-DF2": {"on_each_member's_sign": {"agree": 3, "disagree": 0}, "on_each_pair's_order": {"agree": 3, "disagree": 0}, "mean_difference": -0.0167, "mean_absolute_difference_as_percent_of_the_mean_size": 7.5, "mean_absolute_difference_in_changes_between_members_as_percent_of_their_mean_size": 8.7}, "RPBE against rev-vdW-DF2": {"on_each_member's_sign": {"agree": 5, "disagree": 0}, "on_each_pair's_order": {"agree": 10, "disagree": 0}, "mean_difference": 0.002, "mean_absolute_difference_as_percent_of_the_mean_size": 7.4, "mean_absolute_difference_in_changes_between_members_as_percent_of_their_mean_size": 8.0}}}]}